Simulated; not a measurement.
{"formula": "C24H18CuN8O2", "space_group": "P-1", "property": "effective masses", "method": {"name": "r²SCAN+rVV10 without spin–orbit coupling or phonons, as the bare bands' conductivity masses, averaged over each edge's carriers at 300 K", "program": "The DFT code and BoltzTraP2 26.3.1"}, "notes": ["A carrier's mass is the harmonic mean over directions.", "The distance to the next band is the least at one k-point, among the states within 0.1 eV of the edge.", "The moments are held in their order, which a real crystal may have lost at 300 K. Another order, even of nearly the same energy, can halve or double a heavy mass.", "Values are capped at 50 mₑ. A heavier mass is only rough, and the interpolation's noise can make it far too light.", "The remaining notes are on the crystal's structure and ground state.", "r²SCAN makes azides too stable beside N₂. So an azide can seem stable though the real one would release energy by giving off N₂.", "Without a U, the gap in r²SCAN+rVV10 of a compound with moments on an open d shell can be several times too narrow.", "r²SCAN+rVV10 can choose the wrong magnetic order, or give one to a crystal that really has none."], "caution": "Some of these results are doubtful; see the notes after them.", "structure": {"cell": {"a": 3.606, "b": 8.702, "c": 16.386, "alpha": 94.18, "beta": 96.21, "gamma": 100.92}, "sites": [["Cu", "1a", 0, 0, 0], ["C", "2i", 0.0444, 0.2838, 0.1095], ["C", "2i", 0.0831, 0.3769, 0.1834], ["C", "2i", 0.196, 0.3175, 0.2565], ["C", "2i", 0.2045, 0.4026, 0.3399], ["C", "2i", 0.2268, 0.0803, 0.176], ["C", "2i", 0.2703, 0.1657, 0.252], ["C", "2i", 0.2969, 0.11, 0.6067], ["C", "2i", 0.2876, 0.1841, 0.6843], ["C", "2i", 0.3834, 0.5708, 0.3568], ["C", "2i", 0.3761, 0.6461, 0.435], ["C", "2i", 0.463, 0.196, 0.5469], ["C", "2i", 0.4407, 0.3429, 0.7023], ["O", "2i", 0.0522, 0.3272, 0.3919], ["N", "2i", 0.1123, 0.1378, 0.1058], ["N", "2i", 0.3096, 0.3719, 0.9056], ["N", "2i", 0.3664, 0.2554, 0.9291], ["N", "2i", 0.4312, 0.1352, 0.9533], ["H", "2i", 0.0147, 0.4922, 0.1815], ["H", "2i", 0.0464, 0.6727, 0.9481], ["H", "2i", 0.1547, 0.1189, 0.7309], ["H", "2i", 0.1709, -0.0141, 0.5927], ["H", "2i", 0.2418, 0.5804, 0.4812], ["H", "2i", 0.284, 0.9624, 0.1693], ["H", "2i", 0.3618, 0.1156, 0.3075], ["H", "2i", 0.4211, 0.3977, 0.7627], ["H", "2i", 0.4677, 0.1404, 0.4858]], "relaxed_in": "r²SCAN+rVV10", "starting_structure": "a measured one from the Crystallography Open Database"}, "values": {"electron_mass_mₑ": "over 50", "electron_masses_by_direction_mₑ": {"at 17° from the normal to the ac plane": "over 50", "at 18° from a": "over 50", "at 9° from the normal to the ab plane": "over 50"}, "electron_density_of_states_mass_mₑ": 11, "effective_density_of_conduction_states_at_300_K_per_cm3": 9.7e+20, "distance_to_the_next_conduction_band_of_its_spin_eV": 0.1, "hole_mass_mₑ": 41, "hole_masses_by_direction_mₑ": {"along a": 14, "at 5° from the normal to the ac plane": "over 50", "normal to the ab plane": "over 50"}, "hole_density_of_states_mass_mₑ": 11, "effective_density_of_valence_states_at_300_K_per_cm3": 9.3e+20, "distance_to_the_next_valence_band_of_its_spin_eV": 0.43}, "ground_state": {"method": "r²SCAN+rVV10", "program": "dft", "energy_above_hull_meV_per_atom": 300, "magnetic_order": "antiferromagnetic"}, "notes_on_the_results": {"notes": ["Electrons: 68 mₑ at 17° from the normal to the ac plane, 180 at 18° from a and 290 at 9° from the normal to the ab plane, with a harmonic mean of 130. Their density-of-states mass, with all bands and valleys, is 11.4 mₑ. At the edge's own wavevector, the next band of its spin lies 0.20 eV higher. Among the states within 0.1 eV of the edge, that vertical distance falls to about 0.10 eV.", "Holes: 13.9 mₑ along a, 1100 at 5° from the normal to the ac plane and 59000 normal to the ab plane, with a harmonic mean of 41.1. Their density-of-states mass, with all bands and valleys, is 11.1 mₑ. At the edge's own wavevector, the next band of its spin lies 0.43 eV lower. Among the states within 0.1 eV of the edge, that vertical distance is no smaller.", "The gap of these bands, 1.36 eV, is well under HSE06's, 2.70, but HSE06 can overstate the gaps of such compounds, so either may be the nearer.", "The magnetic cell is twice as large as the crystal's primitive cell. That folds the bands, so the next band can be the same one, brought from another wavevector.", "The remaining notes are on the crystal's structure and ground state.", "Its volume ends 8% smaller than in the measured structure from which it began. The calculation leaves out thermal and zero-point expansion."], "on_the_method": {"known_error": "We have no test on magnets or on crystals of molecules or on bands as narrow as its electrons' and holes', whose masses depend strongly on the functional, and whose real carriers often hop as small polarons."}}, "run_times": {"this_property": ["r²SCAN+rVV10 single point with band energies, 4 runs (106 atoms, 48 k-points, spin-polarised): from 50 s (bands at 31 k-points) to 10 min (bands at 320 k-points) on 16 vCPUs, summing to 19 min.", "BoltzTraP2, band interpolation and Boltzmann transport (106 atoms, 16 bands, 117 irreducible k-points): 3 s on 4 vCPUs (Intel Xeon).", "Together these used 4.9 vCPU-hours."]}}